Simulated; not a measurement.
{"series": "recombinative desorption, as the site's atoms change (reaction: CH₃* + H* → CH₄(g); crystal: Si; face: (001)-2×1; cover of the other sites: H; site: the two atoms of one dimer)", "what_changes": "the site's atoms", "about": "These values are gathered from the members' own records, and the series may have further members that aren't given here. A pair of members is compared in the methods that have both. The methods disagree on it if two put it in opposite orders, each by more than any stated margin, and it's otherwise too close to tell if one is within that margin. Signs are counted likewise. A percentage is null where the mean size is within the margin. Agreement between methods doesn't show that they're right.", "quantities": [{"quantity": "the barrier from the lowest earlier minimum on the surface to the saddle, in eV", "methods_and_checks": ["Plane-wave PAW DFT on slabs in the DFT code, with no zero-point terms. A learned potential proposed the structures, r²SCAN+rVV10 converged them, and any other method is a single point on those. This sort of step missed our check against measurements. Against 6 measured barriers to the desorption of H₂ from Si, Ge and diamond, and of HCl and HBr from Ge, with zero-point terms added and the lowest of our mechanisms for each, r²SCAN+rVV10 was off by 0.33 eV on average (15% of their mean size), and too high in 4. On the same structures the error was 0.34 eV (15%) in HSE06-D3(BJ), 0.43 eV (19%) in rev-vdW-DF2, 0.49 eV (21%) in RPBE. Of 8 differences over 0.3 eV between those cases, r²SCAN+rVV10 had the right sign in 8, and was off by 0.63 eV (39%) on average. Most of the references rest on desorption peaks with an assumed prefactor, and are uncertain by about 15%. The largest misses, on diamond, are each for one mechanism. RPBE has no dispersion term, so can put a state that dispersion binds, as it does a large adsorbed molecule, far too high. The methods' agreement is therefore also counted without it. A value “on a cluster” is a hybrid's on the slab, corrected to the named method on a cluster that is cut from it, and so isn't independent of that hybrid's."], "members": [{"member": "at the two atoms of one dimer (Ge–CH₃ and Ge–H)", "r²SCAN+rVV10": 2.47, "CCSD(T) on a cluster": 2.74, "HSE06-D3(BJ)": 2.51, "rev-vdW-DF2": 2.26, "RPBE": 2.3, "ωB97M-V": 2.8}, {"member": "at the two atoms of one dimer (Si–CH₃ and Ge–H)", "note": "Its own record lists a doubt.", "r²SCAN+rVV10": 2.56, "CCSD(T) on a cluster": 2.83, "HSE06-D3(BJ)": 2.57, "rev-vdW-DF2": 2.36, "RPBE": 2.39, "ωB97M-V": 2.86}, {"member": "at the two atoms of one dimer (Si–CH₃ and Si–H)", "r²SCAN+rVV10": 2.91, "CCSD(T) on a cluster": 3.15, "HSE06-D3(BJ)": 2.9, "rev-vdW-DF2": 2.76, "RPBE": 2.78, "ωB97M-V on a cluster": 3.16}], "agreement": {"margin": 0.03, "all methods but CCSD(T) on a cluster and RPBE and ωB97M-V on a cluster": {"on_each_member's_sign": {"agree": 3, "disagree": 0}, "on_each_pair's_order": {"agree": 3, "disagree": 0}}, "all methods": {"on_each_member's_sign": {"agree": 3, "disagree": 0}, "on_each_pair's_order": {"agree": 3, "disagree": 0}}, "HSE06-D3(BJ) against r²SCAN+rVV10": {"on_each_member's_sign": {"agree": 3, "disagree": 0}, "on_each_pair's_order": {"agree": 3, "disagree": 0}, "mean_difference": 0.0133, "mean_absolute_difference_as_percent_of_the_mean_size": 0.8, "mean_absolute_difference_in_changes_between_members_as_percent_of_their_mean_size": 11.4}, "rev-vdW-DF2 against r²SCAN+rVV10": {"on_each_member's_sign": {"agree": 3, "disagree": 0}, "on_each_pair's_order": {"agree": 3, "disagree": 0}, "mean_difference": -0.187, "mean_absolute_difference_as_percent_of_the_mean_size": 7.1, "mean_absolute_difference_in_changes_between_members_as_percent_of_their_mean_size": 13.6}, "ωB97M-V against r²SCAN+rVV10": {"on_each_member's_sign": {"agree": 2, "disagree": 0}, "on_each_pair's_order": {"agree": 1, "disagree": 0}, "mean_difference": 0.315, "mean_absolute_difference_as_percent_of_the_mean_size": 12.5, "mean_absolute_difference_in_changes_between_members_as_percent_of_their_mean_size": 33.3}, "CCSD(T) on a cluster against r²SCAN+rVV10": {"on_each_member's_sign": {"agree": 3, "disagree": 0}, "on_each_pair's_order": {"agree": 3, "disagree": 0}, "mean_difference": 0.26, "mean_absolute_difference_as_percent_of_the_mean_size": 9.8, "mean_absolute_difference_in_changes_between_members_as_percent_of_their_mean_size": 6.8}, "RPBE against r²SCAN+rVV10": {"on_each_member's_sign": {"agree": 3, "disagree": 0}, "on_each_pair's_order": {"agree": 3, "disagree": 0}, "mean_difference": -0.157, "mean_absolute_difference_as_percent_of_the_mean_size": 5.9, "mean_absolute_difference_in_changes_between_members_as_percent_of_their_mean_size": 9.1}}}, {"quantity": "the largest rise on the whole way from the reactants to the products, any desorption included, in eV", "methods_and_checks": ["Plane-wave PAW DFT on slabs in the DFT code, with no zero-point terms. A learned potential proposed the structures, r²SCAN+rVV10 converged them, and any other method is a single point on those. This sort of step missed our check against measurements. Against 6 measured barriers to the desorption of H₂ from Si, Ge and diamond, and of HCl and HBr from Ge, with zero-point terms added and the lowest of our mechanisms for each, r²SCAN+rVV10 was off by 0.33 eV on average (15% of their mean size), and too high in 4. On the same structures the error was 0.34 eV (15%) in HSE06-D3(BJ), 0.43 eV (19%) in rev-vdW-DF2, 0.49 eV (21%) in RPBE. Of 8 differences over 0.3 eV between those cases, r²SCAN+rVV10 had the right sign in 8, and was off by 0.63 eV (39%) on average. Most of the references rest on desorption peaks with an assumed prefactor, and are uncertain by about 15%. The largest misses, on diamond, are each for one mechanism. RPBE has no dispersion term, so can put a state that dispersion binds, as it does a large adsorbed molecule, far too high. The methods' agreement is therefore also counted without it. A value “on a cluster” is a hybrid's on the slab, corrected to the named method on a cluster that is cut from it, and so isn't independent of that hybrid's."], "members": [{"member": "at the two atoms of one dimer (Ge–CH₃ and Ge–H)", "r²SCAN+rVV10": 2.47, "CCSD(T) on a cluster": 2.74, "HSE06-D3(BJ)": 2.51, "rev-vdW-DF2": 2.26, "RPBE": 2.3, "ωB97M-V": 2.8}, {"member": "at the two atoms of one dimer (Si–CH₃ and Ge–H)", "note": "Its own record lists a doubt.", "r²SCAN+rVV10": 2.56, "CCSD(T) on a cluster": 2.83, "HSE06-D3(BJ)": 2.57, "rev-vdW-DF2": 2.36, "RPBE": 2.39, "ωB97M-V": 2.86}, {"member": "at the two atoms of one dimer (Si–CH₃ and Si–H)", "r²SCAN+rVV10": 2.91, "CCSD(T) on a cluster": 3.15, "HSE06-D3(BJ)": 2.9, "rev-vdW-DF2": 2.76, "RPBE": 2.78, "ωB97M-V on a cluster": 3.16}], "agreement": {"margin": 0.03, "all methods but CCSD(T) on a cluster and RPBE and ωB97M-V on a cluster": {"on_each_member's_sign": {"agree": 3, "disagree": 0}, "on_each_pair's_order": {"agree": 3, "disagree": 0}}, "all methods": {"on_each_member's_sign": {"agree": 3, "disagree": 0}, "on_each_pair's_order": {"agree": 3, "disagree": 0}}, "HSE06-D3(BJ) against r²SCAN+rVV10": {"on_each_member's_sign": {"agree": 3, "disagree": 0}, "on_each_pair's_order": {"agree": 3, "disagree": 0}, "mean_difference": 0.0133, "mean_absolute_difference_as_percent_of_the_mean_size": 0.8, "mean_absolute_difference_in_changes_between_members_as_percent_of_their_mean_size": 11.4}, "rev-vdW-DF2 against r²SCAN+rVV10": {"on_each_member's_sign": {"agree": 3, "disagree": 0}, "on_each_pair's_order": {"agree": 3, "disagree": 0}, "mean_difference": -0.187, "mean_absolute_difference_as_percent_of_the_mean_size": 7.1, "mean_absolute_difference_in_changes_between_members_as_percent_of_their_mean_size": 13.6}, "ωB97M-V against r²SCAN+rVV10": {"on_each_member's_sign": {"agree": 2, "disagree": 0}, "on_each_pair's_order": {"agree": 1, "disagree": 0}, "mean_difference": 0.315, "mean_absolute_difference_as_percent_of_the_mean_size": 12.5, "mean_absolute_difference_in_changes_between_members_as_percent_of_their_mean_size": 33.3}, "CCSD(T) on a cluster against r²SCAN+rVV10": {"on_each_member's_sign": {"agree": 3, "disagree": 0}, "on_each_pair's_order": {"agree": 3, "disagree": 0}, "mean_difference": 0.26, "mean_absolute_difference_as_percent_of_the_mean_size": 9.8, "mean_absolute_difference_in_changes_between_members_as_percent_of_their_mean_size": 6.8}, "RPBE against r²SCAN+rVV10": {"on_each_member's_sign": {"agree": 3, "disagree": 0}, "on_each_pair's_order": {"agree": 3, "disagree": 0}, "mean_difference": -0.157, "mean_absolute_difference_as_percent_of_the_mean_size": 5.9, "mean_absolute_difference_in_changes_between_members_as_percent_of_their_mean_size": 9.1}}}, {"quantity": "the reaction energy, in eV", "methods_and_checks": ["Plane-wave PAW DFT on slabs in the DFT code, with no zero-point terms. A learned potential proposed the structures, r²SCAN+rVV10 converged them, and any other method is a single point on those. This sort of step missed our check against measurements. Against 6 measured barriers to the desorption of H₂ from Si, Ge and diamond, and of HCl and HBr from Ge, with zero-point terms added and the lowest of our mechanisms for each, r²SCAN+rVV10 was off by 0.33 eV on average (15% of their mean size), and too high in 4. On the same structures the error was 0.34 eV (15%) in HSE06-D3(BJ), 0.43 eV (19%) in rev-vdW-DF2, 0.49 eV (21%) in RPBE. Of 8 differences over 0.3 eV between those cases, r²SCAN+rVV10 had the right sign in 8, and was off by 0.63 eV (39%) on average. Most of the references rest on desorption peaks with an assumed prefactor, and are uncertain by about 15%. The largest misses, on diamond, are each for one mechanism. RPBE has no dispersion term, so can put a state that dispersion binds, as it does a large adsorbed molecule, far too high. The methods' agreement is therefore also counted without it. A value “on a cluster” is a hybrid's on the slab, corrected to the named method on a cluster that is cut from it, and so isn't independent of that hybrid's."], "members": [{"member": "at the two atoms of one dimer (Ge–CH₃ and Ge–H)", "r²SCAN+rVV10": 1.18, "CCSD(T) on a cluster": 1.26, "HSE06-D3(BJ)": 1.18, "rev-vdW-DF2": 0.87, "RPBE": 0.54, "ωB97M-V": 1.32}, {"member": "at the two atoms of one dimer (Si–CH₃ and Ge–H)", "note": "Its own record lists a doubt.", "r²SCAN+rVV10": 1.62, "CCSD(T) on a cluster": 1.69, "HSE06-D3(BJ)": 1.61, "rev-vdW-DF2": 1.34, "RPBE": 1.0, "ωB97M-V": 1.77}, {"member": "at the two atoms of one dimer (Si–CH₃ and Si–H)", "r²SCAN+rVV10": 2.0, "CCSD(T) on a cluster": 1.96, "HSE06-D3(BJ)": 1.98, "rev-vdW-DF2": 1.78, "RPBE": 1.46, "ωB97M-V on a cluster": 2.08}], "agreement": {"margin": 0.03, "all methods but CCSD(T) on a cluster and RPBE and ωB97M-V on a cluster": {"on_each_member's_sign": {"agree": 3, "disagree": 0}, "on_each_pair's_order": {"agree": 3, "disagree": 0}}, "all methods": {"on_each_member's_sign": {"agree": 3, "disagree": 0}, "on_each_pair's_order": {"agree": 3, "disagree": 0}}, "HSE06-D3(BJ) against r²SCAN+rVV10": {"on_each_member's_sign": {"agree": 3, "disagree": 0}, "on_each_pair's_order": {"agree": 3, "disagree": 0}, "mean_difference": -0.01, "mean_absolute_difference_as_percent_of_the_mean_size": 0.6, "mean_absolute_difference_in_changes_between_members_as_percent_of_their_mean_size": 2.4}, "rev-vdW-DF2 against r²SCAN+rVV10": {"on_each_member's_sign": {"agree": 3, "disagree": 0}, "on_each_pair's_order": {"agree": 3, "disagree": 0}, "mean_difference": -0.27, "mean_absolute_difference_as_percent_of_the_mean_size": 16.9, "mean_absolute_difference_in_changes_between_members_as_percent_of_their_mean_size": 11.0}, "ωB97M-V against r²SCAN+rVV10": {"on_each_member's_sign": {"agree": 2, "disagree": 0}, "on_each_pair's_order": {"agree": 1, "disagree": 0}, "mean_difference": 0.145, "mean_absolute_difference_as_percent_of_the_mean_size": 10.4, "mean_absolute_difference_in_changes_between_members_as_percent_of_their_mean_size": 2.3}, "CCSD(T) on a cluster against r²SCAN+rVV10": {"on_each_member's_sign": {"agree": 3, "disagree": 0}, "on_each_pair's_order": {"agree": 3, "disagree": 0}, "mean_difference": 0.0367, "mean_absolute_difference_as_percent_of_the_mean_size": 4.0, "mean_absolute_difference_in_changes_between_members_as_percent_of_their_mean_size": 14.6}, "RPBE against r²SCAN+rVV10": {"on_each_member's_sign": {"agree": 3, "disagree": 0}, "on_each_pair's_order": {"agree": 3, "disagree": 0}, "mean_difference": -0.6, "mean_absolute_difference_as_percent_of_the_mean_size": 37.5, "mean_absolute_difference_in_changes_between_members_as_percent_of_their_mean_size": 12.2}}}]}